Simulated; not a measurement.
{"formula": "Cu3Co3Se8", "space_group": "R-3m", "property": "optical response and colour of a metal", "method": {"name": "r²SCAN", "program": "dft", "known_error": "In our tests on 21 metals, its reflectance near 633 nm missed the measured one by 4 percentage points in the median, but by 19 to 28 in copper, TiN and AuAl₂, and in an earlier test by 38 in VN."}, "notes": ["The spectrum is that of independent particles, without local fields or spin–orbit coupling. The free electrons' damping isn't calculated, but taken as 0.1 eV. The transitions between bands are smeared by 0.1 eV, and their lifetimes, which would smooth peaks and dips, are left out.", "A reflectance is a flat surface's at normal incidence, and the colour is that of its mirror reflection in daylight. They and ε are means over polarisations. The film is free-standing and has that mean ε, and the sunlight is AM1.5G. The sphere is far smaller than the wavelength, and a value for a range is a mean over photon energy.", "r²SCAN puts the filled d bands of Cu too high, so any transitions from them begin too low, in a true metal by some tenths of an eV.", "The lowest plasmon is taken as the first energy at which ε₁ rises through zero with an ε₂ under 2, or under 5 if that zero is sharp. The strongest peak of energy loss can lie far higher."], "structure": {"cell": {"a": 7.034, "c": 17.681}, "sites": [["Cu", "3a", 0, 0, 0], ["Cu", "6c", 0, 0, 0.3734], ["Co", "9d", 0.5, 0, 0.5], ["Se", "6c", 0, 0, 0.238], ["Se", "18h", 0.1536, 0.8464, 0.091]], "relaxed_in": "r²SCAN", "starting_structure": "a calculated one from the Alexandria database"}, "values": {"unscreened_plasma_energy_of_free_electrons_eV": 2.75, "polarisation_of_plasmon_and_onset": "none, as they are those of the mean ε", "lowest_plasmon_eV": 4.49, "interband_onset_eV": null, "width_of_clear_window_above_plasmon_eV": 0.0, "reflectance_percent": {"450 nm": 42, "550 nm": 49, "633 nm": 47, "650 nm": 46}, "permittivity_at_633_nm": {"ε1": 4.9, "ε2": 16}, "interband_ε2": {"0.5 eV": 34, "0.75 eV": 30, "1 eV": 15, "1.25 eV": 14, "1.5 eV": 19, "2 eV": 16, "3 eV": 9.6, "5 eV": 4.3}, "colour_CIELAB": {"L*": 75, "a*": -5, "b*": 6, "C*": 8}, "sunlight_absorbed_by_an_opaque_piece_percent": 52, "daylight_through_a_10_nm_film_percent": 27, "width_of_hyperbolic_range_eV": 0.0, "absorption_of_a_small_sphere_in_water_um2_per_um3": {"400 to 700 nm": 19, "700 to 1350 nm": 6.7}, "mean_interband_ε2_from_800_to_2500_nm": 21}, "ground_state": {"method": "r²SCAN", "program": "dft", "energy_above_hull_meV_per_atom": 23, "magnetic_order": "none"}, "notes_on_the_results": {"notes": ["The free electrons' plasma energy is 2.75 eV (2.7 across c and 2.8 along c). The mean ε₁ first rises through zero at 1.02 eV, but with an ε₂ of 16 that is too damped to count as a plasmon. The lowest zero that is sharp, or has little loss, is the plasmon at 4.49 eV. By axis, the lowest plasmons are: none under 8 eV (a zero at 0.51 eV is too damped) across c and 4.46 eV (a zero at 0.79 eV is too damped) along c.", "Up to 8 eV, the mean ε₂ of the transitions between bands has local peaks of 19 at 1.5 eV and 6.1 at 6.3 eV. It is already over 1 at 0.3 eV, the lowest energy that is looked at, so no onset is given. It is over 1 at the plasmon, so no clear window, in which it would stay under 1, opens there.", "Between 0.5 and 5 eV, a small sphere of it in water absorbs with its most prominent peak at 4.36 eV, where its cross-section for each volume is 78 μm² per μm³ and ε is −0.79 + 3.8i for the polarisation that absorbs most. The sphere's plasmon needs ε₁ near −3.5 and a small ε₂.", "From 2.61 eV to 4.08 eV, ε₁ is negative for one polarisation and positive for another, and that is the widest of several such stretches. But to count as hyperbolic it has to be larger in size than ε₂ in both, and no such range is 0.05 eV wide. Within that stretch it comes nearest at 2.71 eV, where ε is −2.7 + 12i across c and 1.4 + 6.1i along c."]}, "run_times": {"this_property": ["r²SCAN single point with independent-particle optics (14 atoms, 6×6×6 k-mesh, 208 bands, k·p interpolation between the k-points): 2.1 min on 4 vCPUs (AMD EPYC)."]}}